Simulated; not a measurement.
{"material": "Be(0001) on TiSi₂(001) (C54 structure)", "family": "metal films on ceramics with which they would react", "design": {"metal": "Be(0001)", "substrate": "TiSi2(001)"}, "interface": "Be(0001) on TiSi₂(001) (C54 structure)", "metal_structure": "hcp", "model": "A clean film on a clean face, at 0 K. It is strained to a common cell with at least six of its atoms to a layer, and never to a smaller one or a multiple of that, even where the two lattices match, so it usually meets the face at many different sites. The work of adhesion is the work to part them, or twice the metal's surface energy if that is less. The contact angle follows from it by the Young–Dupré equation.", "method": "r²SCAN+rVV10 with PAW at 450 eV, in the DFT code. The learned potential PET-MAD searched for the face's reconstruction and the film's placing, and DFT relaxed the lowest that it found, with the ceramic's lower half held and the film's outer layers rigid. There is no dipole correction. Each material's crystal and surface energy, and an insulator's band edges, were calculated once beforehand, and aren't among this design's timed runs.", "check_against_measurements": {"summary": "This method failed its check. On 45 pairs that would react, changes in the work of adhesion were 1.3 J/m² from those of liquid drops, mostly read at second hand, where 0.45 was allowed and predicting none gives 0.94. Under half of the large changes had the right sign. The drops' works were divided by 0.78, for temperature. A real drop lies on the products of its reaction, while this film lies on the unreacted crystal. The angle was not scored, and the height and any barrier are unchecked.", "properties": {}}, "work_of_adhesion_J_per_m2": 2.84, "work_to_part_J_per_m2": 2.84, "work_to_part_before_sides_relax_J_per_m2": 3.26, "work_to_part_by_PET_MAD_J_per_m2": 2.28, "given_back_as_sides_relax_J_per_m2": {"film": 0.33, "ceramic": 0.1}, "contact_angle_degrees": 65, "metal_surface_energy_J_per_m2": 1.99, "ceramic_surface_energy_mean_of_both_faces_J_per_m2": 2.26, "first_layer_above_highest_ceramic_atom_angstrom": 1.94, "first_layer_to_nearest_ceramic_atom": {"Be–Si": {"least_angstrom": 2.21, "mean_angstrom": 2.48, "film_atoms": 13, "film_atoms_near_the_least": 12, "near_means_within_angstrom": 0.35}, "Be–Ti": {"least_angstrom": 2.27, "mean_angstrom": 2.67, "film_atoms": 13, "film_atoms_near_the_least": 7, "near_means_within_angstrom": 0.35}}, "in_the_top_angstrom_of_a_cell_of_the_bare_face": "1 Ti and 2 Si", "area_angstrom2": 58.8, "film_principal_strains": [0.0141, 0.0075], "angle_as_laid_between_film_shortest_in_plane_bond_and_face_shortest_repeat_degrees": 16.0, "k_mesh": [4, 4, 1], "crystals": ["TiSi₂ is indexed in Fddd, with a = 4.771 Å, b = 8.210 Å, c = 8.514 Å, as DFT relaxed it. It started from the Crystallography Open Database's entry 1532210, which PET-MAD relaxed first."], "structure_relaxed_by_PET_MAD": {"cell_angstrom": [[-7.099, 4.125, 0.0], [-0.046, -8.25, 0.0], [0.0, 0.0, 24.907]], "elements": ["Si", "Si", "Si", "Si", "Si", "Si", "Ti", "Ti", "Ti", "Ti", "Ti", "Ti", "Si", "Si", "Si", "Si", "Si", "Si", "Ti", "Ti", "Ti", "Si", "Si", "Si", "Si", "Si", "Si", "Ti", "Ti", "Ti", "Si", "Si", "Si", "Si", "Si", "Si", "Be", "Be", "Be", "Be", "Be", "Be", "Be", "Be", "Be", "Be", "Be", "Be", "Be", "Be", "Be", "Be", "Be", "Be", "Be", "Be", "Be", "Be", "Be", "Be", "Be", "Be", "Be", "Be", "Be", "Be", "Be", "Be", "Be", "Be", "Be", "Be", "Be", "Be", "Be", "Be", "Be", "Be", "Be", "Be", "Be", "Be", "Be", "Be", "Be", "Be", "Be", "Be"], "positions_angstrom": [[-1.178, -3.518, 5.513], [-3.529, 0.607, 5.513], [-5.926, -3.518, 5.513], [-1.22, -0.607, 5.513], [-3.617, -4.732, 5.513], [-5.968, -0.607, 5.513], [-3.573, -2.062, 5.5], [-5.924, 2.062, 5.5], [-1.222, -6.187, 5.5], [-1.198, -2.062, 7.63], [-3.549, 2.062, 7.63], [-5.946, -2.062, 7.63], [-3.593, -0.671, 7.63], [-5.944, 3.454, 7.63], [-1.243, -4.796, 7.63], [-5.902, 0.671, 7.63], [-1.154, 0.671, 7.63], [-3.551, -3.454, 7.63], [-0.022, -4.125, 9.777], [-2.387, 0.019, 9.796], [-4.75, -4.158, 9.793], [-7.07, 2.743, 9.806], [-2.333, -5.54, 9.724], [-4.728, -1.418, 9.745], [-2.416, -2.712, 9.733], [-4.807, 1.405, 9.734], [-0.063, -6.877, 9.795], [0.01, -0.003, 12.016], [-2.405, -4.132, 11.794], [-4.73, 0.0, 11.824], [-0.195, -2.772, 11.924], [-2.392, -6.736, 11.929], [-4.651, -2.772, 11.922], [-2.521, -1.405, 11.915], [-4.67, 2.608, 11.951], [-6.971, -1.348, 11.91], [-3.939, -9.226, 14.008], [-4.377, -7.046, 14.022], [-6.072, -8.523, 14.004], [-3.293, -3.162, 13.987], [-5.009, -4.616, 13.976], [-6.448, -6.259, 13.89], [-8.242, 0.25, 13.991], [-5.672, -2.487, 13.927], [-7.167, -4.146, 14.318], [-8.636, -5.786, 13.902], [-7.871, -2.036, 13.841], [-2.233, -7.804, 13.973], [-2.856, -5.361, 13.97], [-3.53, -7.965, 15.832], [-4.074, -5.726, 15.784], [-5.711, -7.322, 15.818], [-2.98, -10.17, 15.779], [-4.599, -3.494, 15.797], [-6.233, -5.114, 15.88], [-7.884, -6.697, 15.78], [-5.14, -1.288, 15.813], [-6.784, -2.848, 15.876], [-8.462, -4.474, 15.885], [-7.327, -0.668, 15.779], [-8.994, -2.25, 15.773], [-2.412, -4.144, 15.84], [-3.903, -9.222, 17.622], [-4.439, -7.001, 17.622], [-6.091, -8.588, 17.622], [-3.322, -3.194, 17.622], [-4.974, -4.78, 17.622], [-6.626, -6.367, 17.622], [-8.233, 0.297, 17.622], [-5.51, -2.559, 17.622], [-7.162, -4.146, 17.622], [-8.814, -5.732, 17.622], [-7.697, -1.924, 17.622], [-2.251, -7.636, 17.622], [-2.786, -5.415, 17.622], [-3.531, -7.953, 19.407], [-4.066, -5.732, 19.407], [-5.719, -7.318, 19.407], [-2.996, -10.174, 19.407], [-4.602, -3.511, 19.407], [-6.254, -5.097, 19.407], [-7.906, -6.684, 19.407], [-5.137, -1.29, 19.407], [-6.79, -2.876, 19.407], [-8.442, -4.463, 19.407], [-7.325, -0.655, 19.407], [-8.977, -2.242, 19.407], [-2.414, -4.146, 19.407]]}, "structure_relaxed_by_DFT": {"cell_angstrom": [[-7.099, 4.125, 0.0], [-0.046, -8.25, 0.0], [0.0, 0.0, 24.907]], "elements": ["Si", "Si", "Si", "Si", "Si", "Si", "Ti", "Ti", "Ti", "Ti", "Ti", "Ti", "Si", "Si", "Si", "Si", "Si", "Si", "Ti", "Ti", "Ti", "Si", "Si", "Si", "Si", "Si", "Si", "Ti", "Ti", "Ti", "Si", "Si", "Si", "Si", "Si", "Si", "Be", "Be", "Be", "Be", "Be", "Be", "Be", "Be", "Be", "Be", "Be", "Be", "Be", "Be", "Be", "Be", "Be", "Be", "Be", "Be", "Be", "Be", "Be", "Be", "Be", "Be", "Be", "Be", "Be", "Be", "Be", "Be", "Be", "Be", "Be", "Be", "Be", "Be", "Be", "Be", "Be", "Be", "Be", "Be", "Be", "Be", "Be", "Be", "Be", "Be", "Be", "Be"], "positions_angstrom": [[-1.178, -3.518, 5.513], [-3.529, 0.607, 5.513], [-5.926, -3.518, 5.513], [-1.22, -0.607, 5.513], [-3.617, -4.732, 5.513], [-5.968, -0.607, 5.513], [-3.573, -2.062, 5.5], [-5.924, 2.062, 5.5], [-1.222, -6.187, 5.5], [-1.198, -2.062, 7.63], [-3.549, 2.062, 7.63], [-5.946, -2.062, 7.63], [-3.593, -0.671, 7.63], [-5.944, 3.454, 7.63], [-1.243, -4.796, 7.63], [-5.902, 0.671, 7.63], [-1.154, 0.671, 7.63], [-3.551, -3.454, 7.63], [-0.028, -4.116, 9.777], [-2.384, 0.017, 9.815], [-4.753, -4.152, 9.815], [-7.065, 2.74, 9.82], [-2.329, -5.528, 9.743], [-4.724, -1.418, 9.766], [-2.427, -2.705, 9.746], [-4.82, 1.399, 9.765], [-0.065, -6.863, 9.821], [0.009, 0.004, 12.042], [-2.415, -4.131, 11.831], [-4.714, 0.009, 11.879], [-0.2, -2.772, 11.93], [-2.422, -6.74, 11.952], [-4.64, -2.758, 11.941], [-2.542, -1.428, 11.936], [-4.616, 2.627, 11.986], [-6.991, -1.308, 11.929], [-3.938, -9.244, 14.023], [-4.355, -7.055, 14.03], [-6.083, -8.517, 14.011], [-3.279, -3.16, 14.002], [-5.021, -4.57, 13.971], [-6.397, -6.263, 13.84], [-8.257, 0.226, 14.002], [-5.698, -2.453, 13.9], [-7.183, -4.145, 14.314], [-8.626, -5.81, 13.89], [-7.922, -2.032, 13.798], [-2.251, -7.85, 13.957], [-2.892, -5.331, 13.973], [-3.528, -7.969, 15.852], [-4.084, -5.721, 15.796], [-5.71, -7.32, 15.834], [-2.972, -10.174, 15.79], [-4.604, -3.49, 15.817], [-6.238, -5.119, 15.889], [-7.873, -6.707, 15.792], [-5.147, -1.29, 15.824], [-6.786, -2.854, 15.89], [-8.468, -4.478, 15.898], [-7.328, -0.678, 15.792], [-9.001, -2.259, 15.784], [-2.417, -4.147, 15.861], [-3.905, -9.221, 17.641], [-4.441, -7.0, 17.641], [-6.093, -8.587, 17.641], [-3.324, -3.193, 17.641], [-4.976, -4.779, 17.641], [-6.628, -6.366, 17.641], [-8.235, 0.298, 17.641], [-5.512, -2.558, 17.641], [-7.164, -4.144, 17.641], [-8.816, -5.731, 17.641], [-7.699, -1.923, 17.641], [-2.253, -7.635, 17.641], [-2.788, -5.414, 17.641], [-3.533, -7.952, 19.426], [-4.068, -5.731, 19.426], [-5.721, -7.317, 19.426], [-2.998, -10.173, 19.426], [-4.604, -3.51, 19.426], [-6.256, -5.096, 19.426], [-7.908, -6.683, 19.426], [-5.139, -1.289, 19.426], [-6.792, -2.875, 19.426], [-8.444, -4.462, 19.426], [-7.327, -0.654, 19.426], [-8.979, -2.241, 19.426], [-2.416, -4.144, 19.426]]}, "notes_on_the_results": {"warnings": ["By PET-MAD's energies of known phases, these two would react, by 0.03 eV an atom. This is their contact before any new phase has grown."]}, "run_times": ["search of a film's placings with PET-MAD (88 atoms): 87 s on 16 vCPUs (AMD EPYC).", "r²SCAN+rVV10 relaxation of a slab, 5 runs (36 to 88 atoms): 35 to 162 s each on 16 vCPUs (Intel Xeon)."]}